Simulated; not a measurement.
{"formula": "Ca2Au6Ge", "space_group": "P-3m1", "property": "electric field gradients and quadrupole couplings", "method": {"name": "r²SCAN", "program": "dft", "known_error": "These runs use's own PAW data, which differ from the ground state's."}, "notes": ["The gradients are for atoms at rest. Vzz is the tensor's principal value of largest size. A coupling is the size of eQVzz/h, for the isotope's tabulated quadrupole moment Q (Stone, IAEA, INDC(NDS)-0833, 2021).", "Spin–orbit coupling is left out, which can move the gradients at and beside Au. In our tests it moved some heavy elements' by next to nothing, and Bi's in Bi₂Se₃ by over half."], "caution": "Some of these results are doubtful; see the notes after them.", "structure": {"cell": {"a": 6.187, "c": 5.564}, "sites": [["Ca", "2d", "1/3", "2/3", 0.1738], ["Au", "6i", 0.1819, 0.8181, 0.6891], ["Ge", "1a", 0, 0, 0]], "relaxed_in": "r²SCAN", "starting_structure": "a calculated one from the Alexandria database"}, "values": {"sites": {"Ca": {"Vzz_1e21_V_per_m2": -0.89, "asymmetry": 0.0, "isotope": "43Ca", "quadrupole_coupling_size_MHz": 0.876, "highest_NQR_line_MHz": 0.188}, "Au": {"Vzz_1e21_V_per_m2": -11.0, "asymmetry": 0.23, "Vzz_axis": "at 35° to its shortest bond (to Ge)", "isotope": "197Au", "quadrupole_coupling_size_MHz": 145, "highest_NQR_line_MHz": 73.2}, "Ge": {"Vzz_1e21_V_per_m2": 0.39, "asymmetry": 0.0, "isotope": "73Ge", "quadrupole_coupling_size_MHz": 1.87, "highest_NQR_line_MHz": 0.312}}}, "ground_state": {"method": "r²SCAN", "program": "dft", "energy_above_hull_meV_per_atom": 32, "magnetic_order": "none"}, "notes_on_the_results": {"notes": ["By Löwdin's projections in the DFT code, Au's d orbitals hold 9.71 electrons, and dxy + dx²−y² − (dxz + dyz)/2 − dz² is +0.03, with z along the axis of Vzz. These counts move charge from anions to cations, so they compare only between sites with like neighbours, and to about 0.03 electron. A positive imbalance makes Vzz more positive, but uneven p orbitals, which aren't counted, often outweigh it.", "The gradient at Au is less sure than the known error says. Those of linear gold(I) were 11 to 38% too small, and those of square-planar gold(III) up to 1.9 mm/s off, most of all where the measured one is near zero.", "At Ca and Ge, a coarser mesh of k-points may change the gradient by up to a quarter, or by 0.04 × 10²¹ V/m² where it is small."]}, "run_times": {"this_property": ["r²SCAN single point with electric field gradients (9 atoms, 2,535 k-points): 4.1 min on 4 vCPUs (Intel Xeon).", "r²SCAN single point with electric field gradients on a coarser k-mesh as a check (9 atoms, 1,296 k-points): 1.9 min on 4 vCPUs (Intel Xeon).", "r²SCAN single point (9 atoms, 576 k-points): 25 s on 4 vCPUs (AMD EPYC).", "Together these used 26 vCPU-minutes."]}}